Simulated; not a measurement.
{"formula": "Nd3O3(PO4)", "space_group": "C2/m", "property": "refractive index and optical absorption", "method": {"name": "r²SCAN by independent particles, moved to HSE06's gap, without excitons, local fields, phonons or spin–orbit coupling", "program": "our DFT code", "known_error": "We have no test with 4f electrons held in the core, and in our tests on 54 other crystals with direct gaps over 1.2 eV, it missed the refractive index measured below the gap by 3% on average."}, "notes": ["The 4f electrons of Nd are held in the core, so every transition from or to them is missing, and the real crystal can absorb light below these onsets.", "The remaining notes are on the crystal's structure and ground state.", "Nd is calculated as trivalent, with its 4f electrons held in the core, so their moment and levels are left out. Its PAW file is pslibrary's, regenerated with an added f projector that was set by agreement with VASP.", "The gap in r²SCAN is usually too narrow, but the 4f levels that are left out, above all Pr's and Tb's, can really lie inside a wide gap, and make the real one narrower still."], "values": {"refractive_index_at_long_wavelengths": 1.82, "electronic_permittivity": 3.32, "refractive_index_at_589_nm": 1.85, "refractive_index_at_589_nm_by_polarisation": {"along b": 1.81, "at 37° from a": 1.86, "at 19° from c": 1.87}, "birefringence_at_long_wavelengths": 0.054, "birefringence_at_589_nm": 0.059, "abbe_number": 50, "onset_of_direct_absorption_at_1_per_μm_eV": 5.8, "onset_above_band_gap_eV": 0.19, "onset_of_direct_absorption_at_10_per_μm_eV": 6.93, "direct_absorption_at_589_nm_per_μm": 0, "efficiency_of_an_ideal_solar_cell_0.5_μm_thick_by_direct_absorption_percent": 0.0}, "structure": {"cell": {"a": 13.047, "b": 13.253, "c": 12.348, "beta": 108.51}, "sites": [["Nd", "4g", 0, 0.1902, 0], ["Nd", "8j", 0.0064, 0.1729, 0.3118], ["Nd", "8j", 0.151, 0.3273, 0.5539], ["Nd", "8j", 0.178, 0.3457, 0.2282], ["Nd", "8j", 0.1809, 0.3431, 0.8877], ["P", "4i", 0.1632, 0, 0.8885], ["P", "4i", 0.1674, 0, 0.2655], ["P", "4i", 0.4958, 0, 0.6802], ["O", "4h", 0, 0.2134, 0.5], ["O", "4i", 0.0731, 0, 0.3186], ["O", "4i", 0.2016, 0, 0.7813], ["O", "4i", 0.2642, 0, 0.9959], ["O", "4i", 0.2736, 0, 0.3694], ["O", "4i", 0.3878, 0, 0.7092], ["O", "4i", 0.408, 0, 0.2086], ["O", "8j", 0.0016, 0.2859, 0.1635], ["O", "8j", 0.0025, 0.4041, 0.3885], ["O", "8j", 0.0965, 0.0954, 0.8878], ["O", "8j", 0.1592, 0.0964, 0.1936], ["O", "8j", 0.1618, 0.2441, 0.7222], ["O", "8j", 0.1691, 0.2735, 0.0555], ["O", "8j", 0.1739, 0.2528, 0.3884]], "relaxed_in": "r²SCAN", "starting_structure": "a calculated one from the Materials Project"}, "ground_state": {"method": "r²SCAN", "program": "our DFT code", "energy_above_hull_meV_per_atom": 0, "magnetic_order_without_4f_moments": "none"}, "notes_on_the_results": {"notes": ["Every transition is moved up by 1.02 eV, which makes the least direct gap 5.63 eV, as in HSE06. The band gap in HSE06 is 5.60 eV, and without phonons nothing is absorbed between the two.", "The transition across r²SCAN's least direct gap, at Γ, is forbidden or nearly so: its Kane energy 2|p|²/m is under 0.01 eV. The first transition at that point whose mean Kane energy is 1 eV or more lies 1.41 eV higher.", "Some polarisation reaches 1 per μm at 5.73 eV, and at 6.21 eV all of them do, a spread of 0.48 eV. The first polarisation lies at 3° from a and the last along b, 90° apart.", "Up to 13 eV, the mean ε₂, smoothed by 0.1 eV, has a peak of 6.3 at 10.3 eV.", "The onsets share the error of HSE06's gap. In our tests on crystals other than halides to which it gave 4 to 6 eV, HSE06 missed 14 measured band gaps by 0.4 eV on average, nearly always too narrow, and 28 edges of absorption by as much, either way.", "The remaining notes are on the crystal's structure and ground state.", "The crystal's relaxation began in space group Cm with 66 atoms in the primitive cell, and ended within 0.03 Å of the higher symmetry of space group C2/m."]}, "run_times": {"this_property": ["Our DFT code, HSE06 single point with band energies (66 atoms, 9 k-points, bands at 7 k-points): 12 min on 32 vCPUs (AMD EPYC).", "Our DFT code, r²SCAN single point with independent-particle optics (66 atoms, 18 k-points, 539 bands, k·p interpolation between the k-points): 87 s on 16 vCPUs (AMD EPYC).", "Our DFT code, r²SCAN single point with independent-particle optics (66 atoms, 18 k-points, 1 k-point for the optics, 219 empty bands): 88 s on 16 vCPUs (Intel Xeon).", "Together these used 7.4 vCPU-hours."]}}